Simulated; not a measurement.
{"formula": "SiC", "space_group": "F-43m", "property": "point defect", "of": {"defect": "interstitial Pd"}, "method": {"name": "DD-RSH-CAM supercell at one k-point, with the atoms relaxed from where r²SCAN left them after a search in PBEsol, and corrected for its size, with r²SCAN's changes of energy in a larger supercell of 144 atoms", "program": "VASP 6.6.1, with our DFT code for the band gap and the permittivities, and pydefect 0.10.1 for the correction", "known_error": "Only four levels of V to Ni in semiconductors were checked, which were 0.5 eV from measured ones on average and up to 1.2; those tests had no larger supercell, no relaxation in the hybrid and no 4d or 5d guest. This method failed a later check on impurities of many sorts, though it would have passed without the cases in Ge. It missed 6 of 24 measured levels, and we allowed at most a fifth. With each missed one put at a band edge, it was off by 19% of the gap on average, and a guess of mid-gap by 28%. That leaves out 82 more, which it hadn't settled or hadn't been run for. Of the 17 in hosts other than Ge it missed 3, and was off by 14%, against that guess's 25%."}, "notes": ["VASP then relaxed the perfect cell and five of the defect's structures in DD-RSH-CAM, on the same lattice. The perfect cell's atoms hardly moved. The valence-band top is the perfect cell's highest level, moved by r²SCAN's step from its k-point to the true top, and the gap of 2.5 eV is DD-RSH-CAM's by our DFT code. DD-RSH-CAM's share of exact exchange falls from 100% at short range to 15% at long range, which is the inverse of the crystal's electronic permittivity, and is half way between at 0.3 Å.", "Each charge's spin was chosen at a k-point that splits degenerate levels, and in PBEsol unless another came close there, so a higher one may be the true one. Only its likeliest places were calculated, so a lower one may have been missed. Only the nearest neighbours are listed, so longer bonds may be left out.", "The remaining notes are on the crystal's structure and ground state.", "The gap in r²SCAN is typically 20 to 30% too narrow, by our tests."], "structure": {"cell": {"a": 4.356}, "sites": [["Si", "4a", 0, 0, 0], ["C", "4c", 0.25, 0.25, 0.25]], "relaxed_in": "r²SCAN", "starting_structure": "a measured one from the Crystallography Open Database"}, "values": {"host_band_gap_eV": 2.46, "stable_charges": [2, 1, 0], "further_charges_may_be_stable": true, "transition_levels": [{"charges": "+2/+1", "above_valence_band_eV": 0.25, "below_conduction_band_eV": 2.2}, {"charges": "+1/0", "above_valence_band_eV": 1.14, "below_conduction_band_eV": 1.32}], "capture_of_a_carrier": {"charge_before": 1, "captures": "electron", "zero_phonon_line_eV": 1.32, "relaxation_energy_eV": 0.48, "mean_phonon_energy_meV": 62, "huang_rhys_factor": null, "classical_barrier_to_nonradiative_capture_eV": 0.36, "emission_peak_if_radiative_eV": 0.83, "emission_width_at_300_K_eV": 0.45}}, "ground_state": {"method": "r²SCAN", "program": "our DFT code", "energy_above_hull_meV_per_atom": 0, "magnetic_order": "none"}, "notes_on_the_results": {"notes": ["Charges from +4 to 0 were calculated, in a supercell of 72 atoms whose images lie 9.7 Å apart. There, at one mean-value k-point, away from Γ, VASP relaxed 18 defect structures with PBEsol, and then, with r²SCAN, the best at each charge that the defect held. A relaxation stops, often at its first step in the second functional, once it is predicted to gain under 4 meV more in the first or 8 meV in the second, and that gain is counted. One that runs out of steps may have up to 50 meV left. The size correction (after Kumagai and Oba) uses a static permittivity of 9.8.", "With r²SCAN, VASP also relaxed the states that are stable or nearly so in a larger supercell, of 144 atoms whose images lie 12.7 Å apart, and corrected them likewise. That changed their energies by −0.03 eV at +2, −0.05 eV at +1 and −0.02 eV at 0. DD-RSH-CAM wasn't run in that cell, and its energies at those charges are given the same changes.", "As the Fermi level rises through the gap, the defect's charge goes from +2 to +1, then 0. (+2/+1) lies 0.25 eV above the valence-band top and 2.20 eV below the conduction-band bottom. (+1/0) lies 1.14 eV above the valence-band top and 1.32 eV below the conduction-band bottom. No negative state was found to be stable in the gap.", "Counting from the valence-band top, the study from r²SCAN's energies, in HSE06's gap of 2.2 eV, has (+2/+1) at 0.35 eV; (+1/0) at 1.13 eV. That puts (+2/+1) 1.88 eV and (+1/0) 1.10 eV below HSE06's conduction-band bottom.", "At a charge of +2, it has 4 C at 1.94 to 2.24 Å and 3 Si at 2.17 to 2.33 Å. At a charge of +1, with one unpaired electron and 63% of the atoms' spin on one C and one Pd, it has 4 C at 1.97 to 2.23 Å and 3 Si at 2.14 to 2.32 Å. At a charge of 0, it has 4 C at 2.07 Å and 6 Si at 2.31 Å.", "The defect's own relaxation in DD-RSH-CAM gained 0.03 eV at +4, 0.03 eV at +3, 0.01 eV at +2, 0.01 eV at +1 and 0.01 eV at 0.", "At a charge of +1 the defect can capture an electron from the conduction-band bottom, which frees 1.32 eV. The atoms then move, by 5.0 amu^½ Å in mass-weighted distance, and give 0.48 eV to phonons, so the emission peaks at 0.83 eV. Of that relaxation, 0.10 eV is the correction for the cell's size, mostly for the ions' polarisation beyond it. The motion and its forces are only those within the cell. By the forces that set off that motion, the phonons' mean energy is 62 meV, and so the Huang–Rhys factor is 7.8. That makes the band 0.41 eV wide at half its height in the cold, and 0.45 eV at 300 K. The two states' parabolas cross 0.36 eV up, which is the classical barrier to capture without light. Any error in DD-RSH-CAM's gap passes into these energies. Stiff modes rule the phonons' mean energy, and far softer ones the atoms' motion, so that Huang–Rhys factor can't be trusted. This isn't the light of a transition within Pd's own d or f shells, which wasn't calculated. This hybrid's light wasn't checked against measurement.", "Where Pd has a partly filled d or f shell, its levels are less sure, since its starting structures and spins come from semilocal functionals, and a hybrid too can misplace such a shell. No run was made at a negative charge, since the search stops where PBEsol shows no level of the defect's own for more electrons, so such a state isn't ruled out. That near the valence-band top, and at so high a charge, (+2/+1) may not lie in the gap at all, given the error of the correction for the cell's size.", "The functionals r²SCAN, HSE06 and DD-RSH-CAM agree that this defect can turn positive (a donor level), and that it is stable at a charge of +2, +1 and 0. A level counts here however deep it is, and needn't dope the crystal. Further charges may be stable in each. Of the levels that can be compared, (+2/+1) differs most: r²SCAN, HSE06 and DD-RSH-CAM put it 16%, 6% and 10% of the way up their gaps, and differ by 10% of the gap. These results aren't independent: each hybrid starts from r²SCAN's structures and spins and tries no other charge, and r²SCAN takes HSE06's band edges.", "Across a series of dopants between the atoms in this crystal, r²SCAN, HSE06 and DD-RSH-CAM agree on the trend of the levels that all three give as values. Among 9 dopants, 35 pairs of those levels have the same charges and lie at least 5% of the gap apart in some functional, and all three put 35 of these pairs in the same order. That leaves out any level that one of them doesn't settle, on which they may agree less. On whether a dopant can turn positive, negative, both or neither anywhere in the gap, they agree for 9 of the 9 whose stable charges all three give."]}, "run_times": {"this_property": ["Our DFT code, r²SCAN DFPT permittivity and Born charges with their ground state (2 atoms, 432 k-points, further k-points of its own for the field's response): 5 s on 4 vCPUs (Intel Xeon Platinum 8488C).", "Our DFT code, RPA@r²SCAN dielectric matrix at one q-point with its ground state (2 atoms, 16 k-points, 186 empty bands, 150 eV screening cutoff): 2 s on 4 vCPUs (Intel Xeon).", "Our DFT code, DD-RSH-CAM single point (2 atoms, 432 k-points): 3 s on 16 vCPUs (AMD EPYC).", "Our DFT code, DD-RSH-CAM's screened stand-in single point with band energies (2 atoms, 432 k-points, bands at 1 k-point): 5 s on 16 vCPUs (AMD EPYC).", "Our DFT code, r²SCAN single point (2 atoms, 432 k-points): 3 s on 4 vCPUs (AMD EPYC).", "Our DFT code, HSE06 single point with band energies (2 atoms, 432 k-points, bands at 1 k-point): 4 s on 16 vCPUs (AMD EPYC).", "Our DFT code, r²SCAN single point with band energies (2 atoms, 10×10×10 k-mesh, bands at 4 k-points): 3 s on 4 vCPUs (AMD EPYC).", "Our DFT code, r²SCAN DFPT Γ-point phonons, permittivity and Born charges with their ground state (2 atoms, 432 k-points, further k-points of its own for the field's response): 5 s on 4 vCPUs (AMD EPYC).", "pydefect, finite-size charge corrections, 26 runs: 1 to 3 s each on 4 vCPUs (AMD EPYC), summing to 60 s.", "Its runs, timed or not, include those on the perfect crystal, and the semilocal search for the defect's structures."]}}